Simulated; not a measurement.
{"formula": "La5MgIn4", "space_group": "P4/mmm", "property": "electric field gradients and quadrupole couplings", "method": {"name": "r²SCAN", "program": "dft", "known_error": "In our tests on 74 crystals, none a known magnet or with a U, 83 quadrupole couplings lay typically 10% from the measured ones, but small ones can be far off, and in four salts with nearly degenerate d orbitals Fe's Mössbauer splittings were mostly 1.6 to 3 times too large."}, "notes": ["The gradients are for atoms at rest. Vzz is the tensor's principal value of largest size. A coupling is the size of eQVzz/h, for the isotope's tabulated quadrupole moment Q (Stone, IAEA, INDC(NDS)-0833, 2021). A site's number counts its element's sites in the structure's order.", "Spin–orbit coupling is left out, which can move the gradients at and beside In. In our tests it moved some heavy elements' by next to nothing, and Bi's in Bi₂Se₃ by over half.", "At La1, La2, La3 and Mg, a coarser mesh of k-points may change the gradient by up to a quarter, or by 0.04 × 10²¹ V/m² where it is small.", "The gradients are those of the magnetic state, whose order, uneven filling of the orbitals or slight distortion can give a site a gradient or an asymmetry that the structure's symmetry forbids. Where it makes a site's atoms differ, the largest is given. An NQR line leaves out the hyperfine field of that order, which would split it."], "caution": "The crystal's structure or ground state is in some doubt; see the notes after the results.", "structure": {"cell": {"a": 3.959, "c": 19.907}, "sites": [["La", "1a", 0, 0, 0], ["La", "2g", 0, 0, 0.1995], ["La", "2g", 0, 0, 0.3983], ["Mg", "1d", 0.5, 0.5, 0.5], ["In", "2h", 0.5, 0.5, 0.0995], ["In", "2h", 0.5, 0.5, 0.302]], "relaxed_in": "r²SCAN", "starting_structure": "a calculated one from the Alexandria database"}, "values": {"sites": {"La1": {"Vzz_1e21_V_per_m2": -0.41, "asymmetry": 0.0, "isotope": "139La", "quadrupole_coupling_size_MHz": 2.07, "highest_NQR_line_MHz": 0.443}, "La2": {"Vzz_1e21_V_per_m2": -0.78, "asymmetry": 0.0, "isotope": "139La", "quadrupole_coupling_size_MHz": 3.89, "highest_NQR_line_MHz": 0.834}, "La3": {"Vzz_1e21_V_per_m2": 0.07, "asymmetry": 0.0, "isotope": "139La", "quadrupole_coupling_size_MHz": 0.366, "highest_NQR_line_MHz": 0.078}, "Mg": {"Vzz_1e21_V_per_m2": 0.84, "asymmetry": 0.0, "isotope": "25Mg", "quadrupole_coupling_size_MHz": 4.05, "highest_NQR_line_MHz": 1.21}, "In1": {"Vzz_1e21_V_per_m2": -0.61, "asymmetry": 0.0, "Vzz_axis": "along c", "isotope": "115In", "quadrupole_coupling_size_MHz": 11.4, "highest_NQR_line_MHz": 1.91}, "In2": {"Vzz_1e21_V_per_m2": -4.2, "asymmetry": 0.0, "Vzz_axis": "along c", "isotope": "115In", "quadrupole_coupling_size_MHz": 78.4, "highest_NQR_line_MHz": 13.1}}}, "ground_state": {"method": "r²SCAN", "program": "dft", "energy_above_hull_meV_per_atom": 43, "magnetic_order": "ferromagnetic", "kind_of_order_is_decided_in_this_method": false}, "notes_on_the_results": {"notes": ["By Löwdin's projections, In1's p orbital along the axis of Vzz holds 0.73 electrons, and the two across it 0.72 each on average; In2's p orbital along the axis of Vzz holds 0.82 electrons, and the two across it 0.71 each on average. These counts move charge from anions to cations, so they compare only between sites with like neighbours, and to about 0.03 electron. In our tests an imbalance of under 0.2 electron followed the gradient poorly.", "The remaining notes are on the crystal's structure and ground state.", "The magnetic order is undecided, since the lowest states are too close to rank with confidence. DFT often gives a metal weak moments that the real one lacks, so this one's may not be real."]}, "run_times": {"this_property": ["r²SCAN single point with electric field gradients, 2 runs (10 atoms, spin-polarised): 54 s (676 k-points) and 97 s (1,350 k-points) on 16 vCPUs (AMD EPYC).", "r²SCAN single point (10 atoms, 324 k-points, spin-polarised): 44 s on 16 vCPUs (AMD EPYC).", "Together these used 52 vCPU-minutes."]}}